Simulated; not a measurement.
{"subject": "Diffusion of one Ni adatom on Pt(111)", "series": ["Adatoms on Pt(111), in which the adatom changes", "Ni adatoms on metals' close-packed faces, in which the substrate's metal changes"], "substrate": "The cell has Pt₆₄ and one adatom, in 11.10 × 11.10 Å at 60°, and is 22.3 Å high. It was cut from the fcc crystal (a = 3.926 Å in r²SCAN+rVV10), with close-packed rows along x, and its lowest 32 atoms are held. The clean slab was relaxed in each semilocal method, also from one random shake, which found nothing lower by over 0.02 eV. No other reconstruction was tried, whatever the real face does.", "method": {"r²SCAN+rVV10": "Plane-wave PAW in the DFT code, with a cutoff of 570 eV (the middle of a smooth one), 3 × 3 k-points centred on Γ, Gaussian smearing of 0.15 eV extrapolated to zero, and a dipole correction. Spin is collinear, with a free moment. Each site and saddle is converged to 0.03 eV/Å on DFT's own forces, and each saddle's DFT curvature along its path is negative or nearly zero, unless a doubt says otherwise. Forces had an SCF tolerance of 1e-6 eV an atom, which is looser than the default. Each energy had the default, and the program's search for lower electronic states.", "PBEsol": "Converged in the same way at its own lattice constant (-0.2%), with a cutoff of 420 eV. Its points began at r²SCAN+rVV10's, and it had no search of its own for other sites or paths.", "RPBE": "Converged in the same way at its own lattice constant (+1.7%), with a cutoff of 420 eV. Its points began at r²SCAN+rVV10's, and it had no search of its own for other sites or paths.", "search": "The learned potential PET-OMat-S v1.0.0, corrected to this case's 12 r²SCAN+rVV10 points, proposed the structures. From 6 unlike places it found 2 sites and traced 1 path between sites, and 4 exchanges with one surface atom, of which DFT followed the lowest if it came within about 0.6 eV of the hops. Every energy here is DFT's, but which sites a saddle joins, and the stability of each point in other directions, rest on that corrected potential. An exchange that DFT didn't follow can still end far below the adatom's lowest site.", "left_out": "The energies have no zero-point or thermal part, and no spin–orbit coupling. The cell is neutral, and the surface has no defects but those named."}, "known_errors": ["Against 87 measured barriers on flat faces, mostly of metals, r²SCAN+rVV10's median error is 26% (0.08 eV), more often too high than too low, which misses our mark of 20%. Between cases that share an adatom or a substrate and differ by over 0.1 eV, it has the right order in 169 of 186 pairs, with a mean error of 47% of the mean difference. The measurements have errors too, and those of different laboratories sometimes differ severalfold. On the 67 that all three have, the median errors are 25% in r²SCAN+rVV10, 26% in PBEsol and 19% in RPBE.", "Against 26 measured adsorption energies of metal atoms, nearly all on metals, r²SCAN+rVV10's median error is 26% (0.53 eV; always guessing the measured median gives 15%), and it binds too strongly in 21. That misses our mark of 10%.", "A harder search from other starts, begun on another potential, was made for 24 random cases of this sort. It changed none of 31 barriers by over 0.03 eV, and 2 more had a value in only one of the searches. Rearranged structures are only met by chance, and it met one over 0.1 eV below the usual search's lowest in 1 of those cases. In one its lowest site was 1.6 eV (20%) higher.", "In 15 random cases on flat metals, two more layers with a finer k-mesh and more vacuum changed barriers by a mean of 0.01 eV (2% of their mean size) and at most 0.03 eV, and adsorption energies by a mean of 0.04 eV (1% or less of their mean size) and at most 0.14 eV. In 1 case the larger cell gave no barrier. In one more the two cells' lowest sites were unlike structures, 2.8 eV apart.", "In 11 random cases on flat metals, a wider cell changed barriers by a mean of 0.01 eV (3% of their mean size) and at most 0.07 eV, and adsorption energies by a mean of 0.04 eV (1% of their mean size) and at most 0.11 eV. In one more the two cells' lowest sites were unlike structures, 1.1 eV apart."], "meanings": "An adsorption energy is from the clean slab and the free atom, and is negative where the atom binds. A barrier for hopping is the highest saddle on the lowest route that was found from the adatom's lowest site to a copy of it, less that site's energy. A structure counts as rearranged, and not as a site, if an atom of the slab has left its place, or if the adatom lies over 2 Å below where it would touch the slab from above (by covalent radii).", "doubts": ["Some of these results are doubtful; see the notes after them."], "energies_eV": {"barrier for hopping, in the easiest direction": {"r²SCAN+rVV10": 0.247, "PBEsol": 0.251, "RPBE": 0.217}, "adsorption energy": {"r²SCAN+rVV10": -4.183, "PBEsol": -4.393, "RPBE": -3.392}}, "agreement_between_methods": ["The barrier for hopping spans 0.034 eV among these 3 methods, or 14% of their mean size.", "The adsorption energy spans 1.001 eV among these 3 methods, or 25% of their mean size.", "They agree on the sign of each energy that more than one of them gives."], "rates_per_second": {"about": "At 25, 100, 250 and 400 °C, for crossing one copy of that saddle from the site that its barrier counts from, by transition-state theory with no tunnelling or recrossing. Every method takes r²SCAN+rVV10's prefactors, which treat the adatom alone, on a held slab, as a quantum harmonic oscillator. The prefactors haven't been checked against measurements, and an error of 0.1 eV in a barrier changes a rate 49-fold at 25 °C and 5.6-fold at 400 °C.", "hopping, in the easiest direction": {"prefactor": "3.1e12, 3.1e12, 3.0e12, 3.0e12 (from vibrations of 4.0, 4.0 and 6.9 THz at the site, and 5.3 and 6.9 THz across the saddle)", "r²SCAN+rVV10": "2.0e8, 1.4e9, 1.3e10, 4.3e10", "PBEsol": "1.7e8, 1.2e9, 1.2e10, 4.0e10", "RPBE": "6.6e8, 3.6e9, 2.5e10, 7.2e10", "fastest_over_slowest": "3.8, 2.9, 2.1, 1.8"}}, "routes_in_r²SCAN+rVV10": {"barrier for hopping, in the easiest direction": "Routes of this height span the whole plane. On the corrected potential one of them has 2 moves, of 1.6 and 1.6 Å, and advances by (2.8, 0.0) Å."}, "sites_and_saddles_in_r²SCAN+rVV10": {"lowest site": {"place": "an fcc hollow (above no atom of the second layer)", "nearest_neighbours_A": "3 Pt at 2.43", "height_over_the_clean_slab's_outermost_atom_A": 1.82, "most_displaced_atom_of_the_slab": "Pt, by 0.08 Å", "adatom's_Bader_charge_e": 0.52, "adatom's_Hirshfeld_moment_muB": 1.28, "cell's_moment_muB": 1.73, "change_in_the_work_function_eV": -0.66, "atoms_around_the_adatom_A": "Ni 0.00 0.00 0.00; Pt 0.00 1.66 -1.78; Pt -1.44 -0.83 -1.77; Pt 1.44 -0.83 -1.77; Pt -2.78 1.61 -1.82; Pt 2.78 1.61 -1.82; Pt 0.00 -3.22 -1.82"}, "saddle of the hop": {"energy_over_the_lowest_site_eV": 0.247, "place": "a bridge", "nearest_neighbours_A": "2 Pt at 2.37", "height_over_the_clean_slab's_outermost_atom_A": 1.8, "most_displaced_atom_of_the_slab": "Pt, by 0.13 Å", "adatom's_Bader_charge_e": 0.53, "adatom's_Hirshfeld_moment_muB": 1.31, "cell's_moment_muB": 1.81, "change_in_the_work_function_eV": -0.62, "adatom's_rough_share_of_the_motion_along_the_path": 0.9, "atoms_around_the_adatom_A": "Ni 0.00 0.00 0.00; Pt -1.52 0.01 -1.82; Pt 1.52 0.01 -1.82; Pt 0.00 -2.35 -1.70; Pt 0.00 2.35 -1.70; Pt -2.80 -2.42 -1.80; Pt 2.80 -2.42 -1.80; Pt 2.80 2.43 -1.79; Pt -2.80 2.43 -1.79; Pt 0.00 -0.80 -4.05"}, "other site 1": {"energy_over_the_lowest_site_eV": 0.026, "place": "an hcp hollow (above an atom of the second layer)", "nearest_neighbours_A": "3 Pt at 2.43", "height_over_the_clean_slab's_outermost_atom_A": 1.82, "most_displaced_atom_of_the_slab": "Pt, by 0.07 Å", "adatom's_Bader_charge_e": 0.54, "adatom's_Hirshfeld_moment_muB": 1.34, "cell's_moment_muB": 2.65, "change_in_the_work_function_eV": -0.66, "atoms_around_the_adatom_A": "Ni 0.00 0.00 0.00; Pt 1.44 0.83 -1.78; Pt -1.44 0.83 -1.78; Pt 0.00 -1.66 -1.78; Pt 0.00 3.21 -1.82; Pt -2.78 -1.61 -1.82; Pt 2.78 -1.61 -1.82; Pt 0.00 0.00 -4.07"}}, "clean_surface": {"work_function_eV": {"r²SCAN+rVV10": 5.83, "PBEsol": 5.81, "RPBE": 5.55}, "top_layer's_d_band_centre_from_the_Fermi_level_eV": {"r²SCAN+rVV10": {"Pt": -2.36}}}, "free_atom": {"moment_muB": {"r²SCAN+rVV10": 2.0, "PBEsol": 2.0, "RPBE": 2.0}}, "notes_on_the_results": {"doubts": ["For the clean slab, the program warned in r²SCAN+rVV10 that it couldn't rule out a lower magnetic state."]}, "run_times": ["r²SCAN+rVV10 relaxation of a bulk metal in the DFT code (1 atoms): 10 s on 8 vCPUs (AMD EPYC).", "r²SCAN+rVV10 relaxation of a clean slab (64 atoms): 1,161 s on 16 vCPUs (AMD EPYC).", "search for sites and paths on the learned potential PET-OMat-S v1.0.0 (65 atoms): 141 s on 8 vCPUs (Intel Xeon).", "r²SCAN+rVV10 single points that steer the search in the DFT code, 3 runs (65 atoms): 245 to 601 s each on 16 vCPUs (Intel Xeon).", "search for sites and paths on the learned potential PET-OMat-S v1.0.0, corrected to the DFT points so far, 2 runs (65 atoms): 120 to 158 s each on 8 vCPUs (AMD EPYC).", "r²SCAN+rVV10 points that settle a minimum, and its search for lower states, in the DFT code, 2 runs (65 atoms): 1,053 to 2,305 s each on 16 vCPUs (Intel Xeon).", "r²SCAN+rVV10 points that settle a saddle, and its search for lower states, in the DFT code (65 atoms): 2,763 s on 16 vCPUs (Intel Xeon).", "r²SCAN+rVV10 single point of a clean slab, with the search for lower states, in the DFT code (64 atoms): 1,027 s on 16 vCPUs (AMD EPYC).", "r²SCAN+rVV10 states of a free atom in the DFT code (1 atoms): 123 s on 8 vCPUs (AMD EPYC).", "r²SCAN+rVV10 single points for the adatom's vibrations in the DFT code, 2 runs (65 atoms): 2,176 to 2,609 s each on 16 vCPUs (Intel Xeon).", "PBEsol relaxation of a bulk metal in the DFT code (1 atoms): 7 s on 8 vCPUs (AMD EPYC).", "PBEsol relaxation of a clean slab, 2 runs (64 atoms): 21 to 217 s each on 16 vCPUs (AMD EPYC).", "PBEsol single point of a clean slab, with the search for lower states, in the DFT code (64 atoms): 193 s on 16 vCPUs (AMD EPYC).", "PBEsol states of a free atom in the DFT code (1 atoms): 58 s on 8 vCPUs (AMD EPYC).", "PBEsol points that settle a minimum, and its search for lower states, in the DFT code, 2 runs (65 atoms): 345 to 358 s each on 16 vCPUs (AMD EPYC).", "PBEsol points that settle a saddle, and its search for lower states, in the DFT code (65 atoms): 496 s on 16 vCPUs (Intel Xeon).", "RPBE relaxation of a bulk metal in the DFT code (1 atoms): 8 s on 8 vCPUs (AMD EPYC).", "RPBE relaxation of a clean slab, 2 runs (64 atoms): 15 to 217 s each on 16 vCPUs (AMD EPYC).", "RPBE single point of a clean slab, with the search for lower states, in the DFT code (64 atoms): 237 s on 16 vCPUs (AMD EPYC).", "RPBE states of a free atom in the DFT code (1 atoms): 18 s on 8 vCPUs (AMD EPYC).", "RPBE points that settle a minimum, and its search for lower states, in the DFT code, 2 runs (65 atoms): 355 to 480 s each on 16 vCPUs (AMD EPYC, Intel Xeon).", "RPBE points that settle a saddle, and its search for lower states, in the DFT code (65 atoms): 376 s on 16 vCPUs (AMD EPYC)."]}